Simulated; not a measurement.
{"property": "capture of carriers at a defect's level", "host": "wurtzite AlN", "formula": "AlN", "space_group": "P6_3mc", "defect": "Be on a site of Al next to Li on a site of Al", "symbol": "Be_Al–Li_Al", "level": "(-1/-2)", "series": ["Capture at the levels of Be_Al–Li_Al in wurtzite AlN", "Capture at the (-1/-2) level of Be_Al in wurtzite AlN, alone and with a neighbouring defect", "Capture at the (-1/-2) level of Li_Al in wurtzite AlN, alone and with a neighbouring defect"], "method": "Every value is calculated by DFT, and not measured, in our plane-wave PAW DFT code. Each is under its method's name: the screened hybrid HSE06; DD-r²SCAN, which is r²SCAN with a share of 1/ε∞ = 0.236 of unscreened exact exchange; the middle-range hybrid HISS; or plain r²SCAN, whose gap is too narrow. The cell has 160 sites, on r²SCAN's lattice, with one mean-value k-point and smooth cutoffs centred on 480 eV (HSE06 and HISS) and 510 eV (DD-r²SCAN and r²SCAN). Each charge's start came from a search of many sites, shapes and spins in r²SCAN and HSE06, on an earlier build. HSE06 relaxed those starts. To find two states that a downhill path joins, one charge's structure is then given the other charge and relaxed. Each method relaxed both states at those spins, and followed each along the line through the minima, with closed shells kept unpolarised. Lower electronic states were searched for at both minima's structures, and not at the other points. The points take a looser SCF tolerance than the default, which moved a test's energy by under 0.2 meV. Where the carrier leaves its orbital on the defect, the difference of the two curves is extended as a straight line. Levels have Kumagai and Oba's correction (Phys. Rev. B 89, 195205), and count from that method's own band edges. The ions beyond the cell are added, as a second vibration that a point charge displaces, to the relaxation energies, Huang–Rhys factors, light, barriers and cross-sections. Cross-sections follow Alkauskas, Yan and Van de Walle (Phys. Rev. B 90, 075202), on each method's anharmonic curves. All take HSE06's electron–phonon coupling with the bands within 26 meV of the edge, uncorrected for the cell's charge, and a point charge's Sommerfeld factor at HSE06's harmonic mean mass. That analysis is by our own code. There is no spin–orbit coupling, dispersion term, vibrational entropy or narrowing of the gap by vibrations.", "lab_check": {"result": "This kind missed most of the marks that were set before it was compared with measurements. Only its levels passed. The figures are HSE06's, mostly for Si, Ge and GaN, and no gate oxide or silicon nitride was checked.", "levels": "Passed in HSE06 and DD-r²SCAN, and missed in the other two. 55 of 57 were found, and missed by 0.13 eV on average (10% of the gap), and by up to 0.67. DD-r²SCAN's missed by 0.13, HISS's by 0.18 and r²SCAN's by 0.28. Differences within a host missed by 0.14 eV, which is 90% of their mean size, though those over 0.2 eV had the right sign in 93% of pairs. The only three in oxides (Ga₂O₃ and ZnO) were all about 0.4 eV too shallow (34 to 71% of their depth). HSE06's gaps of GaN and AlN are 8% too narrow, and the other hybrids' 5 to 16% too wide. Oxides' gaps may be further off.", "relaxation_energies": "Missed. 20 were too large by 0.17 eV on average (53% of the measured mean), as an offset and not a factor, and the other hybrids' were larger still. In GaN about 0.07 eV of that comes from how the measured ones are defined. Changes within a host were good to 28%, and those over 0.1 eV had the right sign in 96% of pairs. Ten phonon energies were 37% too low, largely as they leave out the ions beyond the cell.", "light": "Missed. All 16 energies were too low, by 0.45 eV on average (17%; DD-r²SCAN's missed by 12% and HISS's by 11%) and by up to 1.3 in ZnO, though changes over 0.2 eV within a host all had the right sign. Ten widths in GaN were within 11% on average, but their order was unreliable.", "cross_sections": "Missed badly. 30 of 44 got a value. The 16 that release under three times their relaxation energy were off by a median factor of 10, and by up to 10⁵. The other 14 were off by a median factor of about 6,000, and by up to 10¹⁰ or more, nearly all too low, as were all 7 at attractive centres.", "barriers": "Missed. The cross-sections' own had a value for only 11, which missed by 0.02 eV on average, or as much as their size. Of the 16 classical barriers on the curves, 8 were under 0.1 eV, and the rest were 0.12 to 2.3 eV. So a high barrier or a small cross-section here doesn't show that the real capture is slow."}, "known_error": "A random sample, of 69 levels of 25 defects, was repeated in HSE06 in a cell about twice as large, at one k-point. In gaps over 2 eV the levels moved by 0.3% of the gap on average, the relaxation energies by 1.5% of their mean and the barriers by 5% of theirs. In narrower gaps those were 1.3%, 7% and 27%, the last mostly in a few cases. Cross-sections typically moved under twofold, but at worst by over 10⁵ (in Ge). By the later, fuller set of those repeats, about one in nine distances between the minima, and one in seven Huang–Rhys factors, moved by 10% or more. Searching 26 crossings in all coordinates changed their barriers by about 20% of their mean, and lowered 5 by over 0.1 eV. In a small cell, VASP's HSE06 repeated 172 sums of the two relaxation energies to 0.3% of their mean in the wider gaps, and to 0.5% in the narrower. In one more it ended in another electronic state, and was 55% higher. A barrier that rests on an extended curve is rough. Searching 61 defects again, with three times the random moves, found a lower state at 7 of their 183 stable charges (4%).", "definitions": "Q is the mass-weighted distance along the straight line from the higher charge's minimum (x = 0) to the lower's (x = 1). A charge's relaxation energy is its energy at the other's structure above its own minimum. Its phonon energy is from the cell's curvature along Q about that minimum, and its Huang–Rhys factor counts the phonons in its relaxation. A barrier on the curves is the least classical energy at which the two states meet, with the carrier at its band's edge. Tunnelling or a crossing off the line can make a real activation energy far lower, and a repulsive centre's field adds to it. Marcus's is (released − λ)²/4λ, for the mean relaxation energy λ, where the two are within twofold. A capture is inverted if it releases more than the final charge's relaxation energy. Light's energies are vertical ones, between the level and that band's edge. They're given where they lie in the gap and both charges keep the carrier on the defect, and don't show that it glows. A width is at half height, for a Gaussian. It takes one vibration along the line for all those in the cell, and so is narrower than they would give wherever soft and stiff ones both take part. A cross-section is for direct capture by many phonons alone, into one final structure, and is the coefficient over √(3kT/m), with the density-of-states mass. It leaves out capture through excited or hydrogen-like states, other vibrations, Auger capture and light, so a real one can be far larger. The carrier is taken to be in its band, though many oxides trap holes by themselves. A host's atom between the sites, with an empty site beside it, has sometimes just swung aside by about 1 Å, with its bonds whole. A small v is a vacancy.", "notes_with_values_in_HSE06_unless_they_name_another_method": ["Some of these results are doubtful; see the notes after them."], "band_gap_eV": {"HSE06": 5.59, "DD-r²SCAN": 6.65, "HISS": 6.62, "r²SCAN": 4.91}, "level_above_valence_band_eV": {"HSE06": 1.57, "DD-r²SCAN": 2.11, "HISS": 2.03, "r²SCAN": 1.14}, "distance_between_the_minima_u½Å": {"HSE06": 1.18, "DD-r²SCAN": 1.23, "HISS": 1.28, "r²SCAN": 0.98}, "longest_move_of_an_atom_Å": {"HSE06": 0.26, "DD-r²SCAN": 0.27, "HISS": 0.29, "r²SCAN": 0.22}, "part_of_each_relaxation_energy_from_ions_beyond_the_cell_eV": 0.2, "states": [{"charge": -1, "net_spin_μB": 2, "structure_in_HSE06": "One Be lies on a 4-fold site of Al, with 4 N at 1.78 to 1.83 Å. One Li lies on a 4-fold site of Al, with 4 N at 1.91 to 2.30 Å. Those two atoms are 3.20 Å apart.", "relaxation_energy_eV": {"HSE06": 0.69, "DD-r²SCAN": 0.83, "HISS": 0.92, "r²SCAN": 0.48}, "phonon_energy_meV": {"HSE06": 56, "DD-r²SCAN": 59, "HISS": 60, "r²SCAN": 52}, "Huang_Rhys_factor": {"HSE06": 10.0, "DD-r²SCAN": 12.0, "HISS": 14.0, "r²SCAN": 7.2}}, {"charge": -2, "net_spin_μB": 1, "structure_in_HSE06": "One Be lies on a 4-fold site of Al, with 4 N at 1.77 to 1.85 Å. One Li lies on a 4-fold site of Al, with 4 N at 1.95 to 2.33 Å. Those two atoms are 3.26 Å apart.", "relaxation_energy_eV": {"HSE06": 0.85, "DD-r²SCAN": 0.95, "HISS": 1.03, "r²SCAN": 0.62}, "phonon_energy_meV": {"HSE06": 68, "DD-r²SCAN": 69, "HISS": 70, "r²SCAN": 66}, "Huang_Rhys_factor": {"HSE06": 11.0, "DD-r²SCAN": 13.0, "HISS": 14.0, "r²SCAN": 8.1}}], "electron_capture": {"reaction": "Be_Al–Li_Al(-1) + e⁻ → Be_Al–Li_Al(-2)", "centre": "repulsive", "energy_released_eV": {"HSE06": 4.02, "DD-r²SCAN": 4.54, "HISS": 4.58, "r²SCAN": 3.76}, "barrier_rests_on_an_extended_curve_in": "HSE06, DD-r²SCAN, HISS and r²SCAN", "barrier_on_the_curves_eV": {"HSE06": "over 2.5", "DD-r²SCAN": "over 2.5", "HISS": "over 2.5", "r²SCAN": "over 2.5"}, "Marcus's_barrier_eV": {"HSE06": "over 2.5", "DD-r²SCAN": "over 2.5", "HISS": "over 2.5", "r²SCAN": "over 2.5"}, "emitted_light_eV": {"HSE06": 3.17, "DD-r²SCAN": 3.58, "HISS": 3.56, "r²SCAN": 3.14}, "its_width_at_0_K_eV": {"HSE06": 0.57, "DD-r²SCAN": 0.61, "HISS": 0.64, "r²SCAN": 0.5}, "absorbed_light_that_frees_the_carrier_eV": {"HSE06": 4.71, "DD-r²SCAN": 5.36, "HISS": 5.51, "r²SCAN": 4.25}, "doubts_on_the_cross_section": "In HSE06 the capture releases over three times its relaxation energy, where one vibration gives far too little, and other routes usually take over.", "direct_multiphonon_cross_section_at_300_K_cm²": {"HSE06": "under 1e-24", "DD-r²SCAN": "under 1e-24", "HISS": "under 1e-24", "r²SCAN": "under 1e-24"}, "in_HSE06": {"coupling_eV_per_u½Å": 0.0064, "coupling_taken_at": "Be_Al–Li_Al(-2)", "Sommerfeld_factor_at_300_K": 0.0077}}, "hole_capture": {"reaction": "Be_Al–Li_Al(-2) + h⁺ → Be_Al–Li_Al(-1)", "centre": "attractive", "energy_released_eV": {"HSE06": 1.57, "DD-r²SCAN": 2.11, "HISS": 2.03, "r²SCAN": 1.14}, "barrier_rests_on_an_extended_curve_in": "HSE06, DD-r²SCAN, HISS and r²SCAN", "Marcus's_barrier_eV": {"HSE06": 0.21, "DD-r²SCAN": 0.42, "HISS": 0.29, "r²SCAN": 0.16}, "emitted_light_eV": {"HSE06": 0.89, "DD-r²SCAN": 1.29, "HISS": 1.11, "r²SCAN": 0.66}, "its_width_at_0_K_eV": {"HSE06": 0.47, "DD-r²SCAN": 0.53, "HISS": 0.58, "r²SCAN": 0.42}, "absorbed_light_that_frees_the_carrier_eV": {"HSE06": 2.42, "DD-r²SCAN": 3.06, "HISS": 3.06, "r²SCAN": 1.76}, "doubts_on_the_cross_section": "An attractive centre often captures much faster through its hydrogen-like states. A value over 2.7e-14 cm² passes what s-wave scattering allows at 300 K, so it only shows that the capture is very fast.", "direct_multiphonon_cross_section_at_300_K_cm²": {"HSE06": 9.4e-15, "DD-r²SCAN": 2.5e-16, "HISS": 5.3e-15, "r²SCAN": 4e-14}, "its_range_among_the_hybrids_in_decades": 1.6, "in_HSE06": {"coupling_eV_per_u½Å": 0.15, "coupling_taken_at": "Be_Al–Li_Al(-1)", "Sommerfeld_factor_at_300_K": 32.0, "coefficient_at_300_K_cm³_per_s": 8.7e-08, "cross_section_cm²": {"150 K": 1.5e-14, "450 K": 9.7e-15}, "its_activation_energy_near_300_K_eV": -0.01}}, "agreement_between_methods": {"the_level_lies": {"in the gap's lower half": "HSE06, DD-r²SCAN, HISS and r²SCAN"}, "the_lower_barrier_on_the_curves_is": {"the hole's": "HSE06, DD-r²SCAN, HISS and r²SCAN"}, "the_electron's_capture_is": {"inverted": "HSE06, DD-r²SCAN, HISS and r²SCAN"}, "the_hole's_capture_is": {"inverted": "HSE06, DD-r²SCAN, HISS and r²SCAN"}, "range_of_λ_among_the_hybrids_as_percent_of_its_mean": 24}, "atoms_in_HSE06": {"orbital_that_takes_the_carrier": "By Löwdin's projections at x = 0.5 and one k-point, which can make like atoms differ, it has 57% on N7 (mostly p), 7% on N5 (mostly p), 7% on N6 (mostly p) and 5% on N8 (mostly p), and 4% on the half of the atoms that is furthest from the defect.", "bonds_and_near_distances_that_change_most_Å_from_-1_to_-2": ["N7–Li1 2.303 → 1.989", "N1–Li1 2.177 → 2.330", "Al1–N7 1.900 → 1.827", "Al3–N7 1.890 → 1.826", "N7–Al2 1.892 → 1.829", "N5–Li1 1.906 → 1.955"], "columns": "atom | place at x = 0, in Å from the defect's middle | move to x = 1, in Å | moments at x = 0 and 1, in μB | Bader charges likewise", "nearest_atoms": ["Be1 | 0.79 -1.38 0.12 | 0.01 0.01 0.01 | 0.02 0.02 | 1.72 1.72", "Li1 | -0.79 1.38 -0.12 | -0.07 0.05 0.25 | 0.04 0.02 | 0.87 0.87", "N1 | 1.01 0.25 -0.56 | 0.01 -0.01 0.00 | 0.69 0.70 | -1.79 -1.78", "N2 | -0.69 -2.19 -0.49 | 0.00 0.00 0.00 | 0.00 0.00 | -2.47 -2.47", "N3 | 0.81 -1.33 1.93 | 0.00 0.01 0.01 | 0.00 0.00 | -2.48 -2.48", "N4 | 2.32 -2.19 -0.50 | 0.01 -0.01 0.00 | 0.07 0.06 | -2.42 -2.43", "N5 | -2.38 0.42 -0.53 | -0.01 0.00 -0.02 | 0.05 0.01 | -2.42 -2.44", "N6 | -0.72 3.27 -0.52 | -0.01 0.01 -0.02 | 0.05 0.01 | -2.42 -2.44", "N7 | -0.74 1.38 2.19 | 0.01 0.00 -0.07 | 0.65 0.02 | -1.85 -2.44", "Al1 | 0.86 0.42 2.53 | -0.07 0.04 0.00 | 0.03 0.00 | 2.48 2.48", "Al2 | -2.35 0.45 2.54 | 0.07 0.04 -0.01 | 0.02 0.00 | 2.48 2.48", "Al3 | -0.74 3.23 2.55 | 0.00 -0.08 0.00 | 0.02 0.00 | 2.48 2.48", "N8 | 0.81 0.48 4.45 | 0.02 -0.01 0.03 | 0.04 0.00 | -2.45 -2.49"]}, "curves_in_HSE06": {"columns": "x | Q in u½Å | the cell's energy in eV above its own minimum, of Be_Al–Li_Al(-1) | of Be_Al–Li_Al(-2). Brackets mark a point that the curve leaves out, as one charge's electrons are changing their state there or before it, and a dash one that wasn't obtained.", "points": ["-2.27 | -2.67 | 2.597 | –", "-1.65 | -1.95 | 1.396 | –", "-1.07 | -1.27 | 0.596 | (1.855)", "-0.52 | -0.61 | 0.141 | (1.254)", "0.00 | 0.00 | 0.000 | 0.646", "0.25 | 0.29 | 0.033 | 0.380", "0.50 | 0.59 | 0.129 | 0.175", "0.75 | 0.88 | 0.285 | 0.045", "1.00 | 1.18 | 0.490 | 0.000", "1.44 | 1.70 | (0.773) | 0.158", "1.85 | 2.18 | – | 0.627", "2.24 | 2.63 | – | 1.433", "2.61 | 3.08 | – | 2.643"]}, "host_crystal": {"primitive_cell_Å": ["3.1071 0.0000 0.0000", "-1.5536 2.6908 0.0000", "0.0000 0.0000 4.9789"], "supercell_matrix": [[-4, 0, 0], [1, -2, 2], [2, 5, 0]], "nearest_image_Å": 12.4, "means_over_directions_in_r²SCAN": {"optical_permittivity": 4.24, "static_permittivity": 8.23, "mean_longitudinal_optical_phonon_meV": 113}, "masses_of_one_band_and_valley_in_HSE06": {"electron": {"density_of_states": 0.3, "harmonic_mean": 0.3}, "hole": {"density_of_states": 1.6, "harmonic_mean": 0.64}}}, "notes_on_the_results": {"notes_with_values_in_HSE06_unless_they_name_another_method": ["In the search for starts this pair at -2 lay above its separated parts at every Fermi level, so there it isn't bound, and would last only while they can't move."]}, "run_times": ["HSE06 relaxation and search for lower electronic states in our DFT code, 3 runs (160 atoms): 20 to 23 s each on one H100.", "HSE06 in our DFT code: both charges' relaxations, the points of both curves, and the searches for lower electronic states (160 atoms): 149 s on one H100.", "HSE06 relaxation of the perfect supercell, and band edges in the primitive cell, in our DFT code (160 atoms): 16 s on one H200.", "HSE06 electron–phonon couplings with the band edges in our DFT code (160 atoms): 102 s on one H100.", "DD-r²SCAN in our DFT code: both charges' relaxations, the points of both curves, and the searches for lower electronic states (160 atoms): 167 s on one H100.", "DD-r²SCAN relaxation of the perfect supercell, and band edges in the primitive cell, in our DFT code (160 atoms): 17 s on one H200.", "HISS in our DFT code: both charges' relaxations, the points of both curves, and the searches for lower electronic states (160 atoms): 219 s on one H100.", "HISS relaxation of the perfect supercell, and band edges in the primitive cell, in our DFT code (160 atoms): 34 s on one H200.", "r²SCAN in our DFT code: both charges' relaxations, the points of both curves, and the searches for lower electronic states (160 atoms): 554 s on 32 vCPUs (Intel Xeon 6975P-C).", "r²SCAN relaxation of the perfect supercell, and band edges in the primitive cell, in our DFT code (160 atoms): 12 s on one H200."]}